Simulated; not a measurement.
{"formula": "KRuO4", "space_group": "I4_1/a", "property": "band gap and magnetic moments under pressure", "method": {"name": "r²SCAN, from cells of slightly less and more volume with the shape and atoms relaxed, at 0 K", "program": "dft", "known_error": "In our tests of r²SCAN on nine mostly stiff crystals without moments, the gap's dE/d ln V was on average 1.0 eV from the measured one and its dE/dP 7 meV per GPa, though a soft crystal's error per GPa can be many times that, and those tests say nothing of a magnet's slopes."}, "notes": ["The remaining notes are on the crystal's structure and ground state.", "r²SCAN can choose the wrong magnetic order, or give one to a crystal that really has none."], "caution": "Some of these results are doubtful; see the notes after them.", "values": {"gap_slope_with_pressure_meV_per_GPa": -12.8, "gap_slope_with_log_volume_eV": 0.33, "least_direct_gap_slope_with_log_volume_eV": 0.13, "log_moment_slope_with_log_volume": 0.1, "hydrostatic_bulk_modulus_GPa": 25.6}, "structure": {"origin_choice": 2, "cell": {"a": 5.652, "c": 12.607}, "sites": [["K", "4a", 0, 0.25, 0.125], ["Ru", "4b", 0, 0.25, 0.625], ["O", "16f", 0.1227, 0.0248, 0.6991]], "relaxed_in": "r²SCAN", "starting_structure": "a measured one from the Crystallography Open Database"}, "ground_state": {"method": "r²SCAN", "program": "dft", "energy_above_hull_meV_per_atom": 0, "band_gap_eV": 0.21, "magnetic_order": "antiferromagnetic"}, "notes_on_the_results": {"notes": ["With 1% less and more volume (steps of 0.01 in ln V), and the shape and atoms relaxed, in the same magnetic order, the pressure changes by +0.26 and −0.25 GPa, which is a bulk modulus of 25.6 GPa. Each 1% of volume changes a by 0.30% and c by 0.39%.", "The r²SCAN gap changes by −3 meV when squeezed and by +3 meV when stretched, so dE/d ln V is 0.33 eV and dE/dP is −12.8 meV per GPa.", "The least direct gap changes by −1 meV when squeezed and by +1 meV when stretched, so its dE/d ln V is 0.13 eV and its dE/dP is −5.2 meV per GPa.", "The integral of the spin density's size, which is 0.18 μB per atom, changes by −0.11% when squeezed and by +0.10% when stretched, so d ln m/d ln V is 0.10.", "A slope of under 1 eV in the volume is within the method's error, so even its sign is unsure.", "The remaining notes are on the crystal's structure and ground state.", "Without a U, the gap in r²SCAN of a compound with moments on an open d shell can be several times too narrow.", "The ground state leaves out spin–orbit coupling, which is strong on Ru, and can change or remove the moments, and with them the order and any gap."]}, "run_times": {"this_property": ["r²SCAN relaxation in a fixed cell, 7 runs (12 atoms, 180 k-points, spin-polarised): from 21 s (1 step) to 57 s (5 steps) on 16 vCPUs (AMD EPYC), summing to 4.7 min.", "r²SCAN single point with band energies, 3 runs (12 atoms, 180 k-points, bands at 181 k-points, spin-polarised): 36 to 39 s each on 16 vCPUs (AMD EPYC), summing to 1.9 min.", "Together these used 1.8 vCPU-hours."]}}